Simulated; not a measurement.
{"formula": "AuBiSb2", "space_group": "C2/m", "property": "Mössbauer parameters", "of": {"nucleus": "197Au"}, "method": {"name": "r²SCAN+rVV10", "program": "dft", "known_error": "Those of linear gold(I) were 11 to 38% too small, and those of square-planar gold(III) up to 1.9 mm/s off, most of all where the measured one is near zero."}, "notes": ["Spin–orbit coupling is left out, which can move the gradients at and beside Au, Bi and Sb. In our tests it moved some heavy elements' by next to nothing, and Bi's in Bi₂Se₃ by over half.", "The line was fitted to shifts from −1.47 to +2.45 mm/s, so one outside that range may be further off."], "structure": {"cell": {"a": 12.5, "b": 4.137, "c": 4.395, "beta": 109.17}, "sites": [["Au", "2a", 0, 0, 0], ["Bi", "2d", 0, 0.5, 0.5], ["Sb", "4i", 0.2311, 0, 0.205]], "relaxed_in": "r²SCAN+rVV10", "starting_structure": "a calculated one from the Alexandria database"}, "values": {"sites": {"Au": {"isomer_shift_mm_per_s": null, "quadrupole_splitting_mm_per_s": -1.61, "Vzz_1e21_V_per_m2": -14.7, "asymmetry": 0.47, "Vzz_axis": "towards a neighbouring Sb"}}}, "ground_state": {"method": "r²SCAN+rVV10", "program": "dft", "energy_above_hull_meV_per_atom": 53, "magnetic_order": "none"}, "notes_on_the_results": {"notes": ["The parameters are for atoms at rest. Velocities are for the γ ray of 77.3 keV. The splitting has the sign of eQVzz, for the ground level's tabulated quadrupole moment Q of +547 mb (Stone, IAEA, INDC(NDS)-0833, 2021).", "At Au the isomer shift comes out as +2.90 mm/s.", "By Löwdin's projections in the DFT code, Au's d orbitals hold 9.64 electrons, and dxy + dx²−y² − (dxz + dyz)/2 − dz² is +0.07, with z along the axis of Vzz. These counts move charge from anions to cations, so they compare only between sites with like neighbours, and to about 0.03 electron. A positive imbalance makes Vzz more positive, but uneven p orbitals, which aren't counted, often outweigh it.", "The isomer shift is against a source in Pt, from the density at the nucleus by a straight line that is fitted to the measured shifts of 12 sites. It misses those by nearly a fifth of their range, so the shift isn't given as a value."]}, "run_times": {"this_property": ["r²SCAN+rVV10 single point with electric field gradients (4 atoms, 10,530 k-points): 2.5 min on 16 vCPUs (Intel Xeon).", "r²SCAN+rVV10 single point with electric field gradients on a coarser k-mesh as a check (4 atoms, 3,840 k-points): 85 s on 4 vCPUs (Intel Xeon).", "r²SCAN+rVV10 single point (4 atoms, 2,048 k-points): 18 s on 16 vCPUs (AMD EPYC).", "Together these used 51 vCPU-minutes."]}}